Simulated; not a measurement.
{"formula": "K2Al2Sb2O7", "space_group": "P-3m1", "property": "elastic stiffness", "method": {"name": "r²SCAN, from the stresses under strains of about 1% with the atoms relaxed, at 0 K", "program": "dft", "known_error": "In our tests of r²SCAN on semiconductors and insulators without moments, the bulk modulus was typically 6% from the measured one (167 crystals), and the shear modulus 4%, mostly too high (57)."}, "notes": ["The constants are the independent ones, in Voigt's notation, with x along a and y in the plane of a and b.", "The first three moduli are a polycrystal's, as Hill's means of Reuss's and Voigt's bounds, and they give the sound speeds and the Debye temperature. The hydrostatic bulk modulus is a single crystal's, in the limit of zero pressure. The minimum conductivity is Cahill's estimate of what vibrations alone would carry in the same solid fully disordered, at high temperature, and isn't the crystal's.", "An elastically stable crystal can still have unstable vibrations.", "The values leave out spin–orbit coupling.", "The remaining notes are on the crystal's structure and ground state.", "The gap in r²SCAN is typically 20 to 30% too narrow, by our tests."], "caution": "Some of these results are doubtful; see the notes after them.", "structure": {"cell": {"a": 5.654, "c": 8.046}, "sites": [["K", "2d", "1/3", "2/3", 0.4086], ["Al", "2c", 0, 0, 0.213], ["Sb", "2d", "1/3", "2/3", 0.8443], ["O", "1a", 0, 0, 0], ["O", "6i", 0.1686, 0.8314, 0.7086]], "relaxed_in": "r²SCAN", "starting_structure": "a measured one from the Crystallography Open Database"}, "values": {"bulk_modulus_GPa": 52.0, "shear_modulus_GPa": 26.8, "young_modulus_GPa": 68.5, "poisson_ratio": 0.28, "elastically_stable": true, "elastic_constants_GPa": {"C11": 150, "C12": 58.9, "C13": 14.8, "C33": 59.2, "C44": 12.6, "C14": -1.7}, "density_g_per_cm3": 3.64, "hydrostatic_bulk_modulus_GPa": 44.5, "bulk_modulus_bounds_GPa": [44.5, 59.6], "shear_modulus_bounds_GPa": [21.3, 32.2], "universal_anisotropy_index": 2.9, "bulk_over_shear_modulus": 1.95, "young_moduli_along_x_y_z_GPa": [125, 125, 57.1], "linear_compressibilities_along_x_y_z_per_TPa": [3.72, 3.72, 15.0], "longitudinal_sound_speed_km_per_s": 4.91, "transverse_sound_speed_km_per_s": 2.71, "mean_sound_speed_km_per_s": 3.02, "debye_temperature_K": 349, "minimum_lattice_thermal_conductivity_W_per_m_K": 0.87}, "ground_state": {"method": "r²SCAN", "program": "dft", "energy_above_hull_meV_per_atom": 0, "magnetic_order": "none"}, "notes_on_the_results": {"notes": ["The crystal is so anisotropic that its polycrystal's shear modulus, and what follows from that, is only a rough guide."]}, "run_times": {"this_property": ["r²SCAN relaxation in a fixed cell for the elastic constants, 4 runs (13 atoms, 100 k-points, 5 steps): 13 to 15 s each on 16 vCPUs (AMD EPYC), summing to 56 s.", "r²SCAN relaxation in a fixed cell for the elastic constants (13 atoms, 100 k-points, 1 step): 10 s on 4 vCPUs (AMD EPYC).", "Together these used 16 vCPU-minutes."]}}